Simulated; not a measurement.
{"formula": "Sr2Pd3ZnSn4", "space_group": "P-4m2", "property": "plasma frequency and Fermi velocity", "method": {"name": "r²SCAN", "program": "The DFT code and BoltzTraP2 26.3.1", "known_error": "In our tests on 28 metals, its plasma frequencies missed the measured ones by 13% in the median and were mostly too high, most of all in the magnets Fe and FeSn, at 1.7 and 2.6 times the measured."}, "notes": ["BoltzTraP2 interpolated the bands from 1440 irreducible k-points. The sums over the Fermi surface are at 300 K, without spin–orbit coupling. The plasma frequency is Drude's, unscreened. All electrons are taken to have one mean free path λ, which isn't calculated. Correlations that make electrons heavier are left out."], "structure": {"cell": {"a": 4.597, "c": 11.056}, "sites": [["Sr", "2g", 0, 0.5, 0.2452], ["Pd", "1a", 0, 0, 0], ["Pd", "2g", 0, 0.5, 0.6288], ["Zn", "1b", 0.5, 0.5, 0], ["Sn", "1c", 0.5, 0.5, 0.5], ["Sn", "1d", 0, 0, 0.5], ["Sn", "2g", 0, 0.5, 0.87]], "relaxed_in": "r²SCAN", "starting_structure": "a calculated one from the Alexandria database"}, "values": {"plasma_frequency_eV": 4.93, "rms_fermi_velocity_1e5_m_per_s": 7.21, "resistivity_times_mean_free_path_1e-16_ohm_m2": 15.0, "lowest_plasma_frequency_eV": 3.66, "highest_plasma_frequency_eV": 5.46, "resistivity_times_mean_free_path_along_best_axis_1e-16_ohm_m2": 12.2, "resistivity_times_mean_free_path_along_worst_axis_1e-16_ohm_m2": 27.2}, "ground_state": {"method": "r²SCAN", "program": "dft", "energy_above_hull_meV_per_atom": 29, "magnetic_order": "none"}, "notes_on_the_results": {"notes": ["The plasma frequency is 5.46 eV in the ab plane and 3.66 along c, with a root mean square of 4.93. On their own k-mesh, these sums have 0.42 states per eV and atom at the Fermi level.", "The resistivity times λ is 12.2 × 10⁻¹⁶ Ω m² in the ab plane and 27.2 along c, with a harmonic mean of 15.0."]}, "run_times": {"this_property": ["r²SCAN single point with band energies (10 atoms, 196 k-points, bands at 40 k-points): 29 s on 4 vCPUs (AMD EPYC).", "r²SCAN single point with band energies, 8 runs (10 atoms, 196 k-points): from 18 s (bands at 228 k-points) to 61 s (bands at 1,440 k-points) on 16 vCPUs (AMD EPYC), summing to 4.9 min.", "BoltzTraP2, band interpolation and Boltzmann transport, 5 runs (10 atoms, 6 bands): from 6 s (40 irreducible k-points) to 18 s (1,440 irreducible k-points) on 4 vCPUs (Intel Xeon), summing to 46 s.", "Together these used 84 vCPU-minutes."]}}